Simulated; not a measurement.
{"formula": "Ag2MgP2S6", "space_group": "C2/c", "property": "electric field gradients and quadrupole couplings", "method": {"name": "r²SCAN+rVV10", "program": "dft", "known_error": "In our tests on 74 crystals, 83 quadrupole couplings of various elements lay typically 10% from the measured ones, and within 25% four times in five, though small ones can be far off."}, "notes": ["The gradients are for atoms at rest. Vzz is the tensor's principal value of largest size. A coupling is the size of eQVzz/h, for the isotope's tabulated quadrupole moment Q (Stone, IAEA, INDC(NDS)-0833, 2021). A site's number counts its element's sites in the structure's order.", "The remaining notes are on the crystal's structure and ground state.", "r²SCAN+rVV10 puts Cu's and Ag's filled d levels too high, so such a compound's gap is typically 0.6 to 1.1 eV too narrow, and can close."], "caution": "Some of these results are doubtful; see the notes after them.", "values": {"sites": {"Ag": {"Vzz_1e21_V_per_m2": 13.5, "asymmetry": 0.03}, "Mg": {"Vzz_1e21_V_per_m2": -0.55, "asymmetry": 0.95, "Vzz_axis": "at 42° to its shortest bond (to S)", "isotope": "25Mg", "quadrupole_coupling_size_MHz": 2.67, "highest_NQR_line_MHz": 0.712}, "P": {"Vzz_1e21_V_per_m2": -0.59, "asymmetry": 0.51}, "S1": {"Vzz_1e21_V_per_m2": 18.3, "asymmetry": 0.23, "isotope": "33S", "quadrupole_coupling_size_MHz": 30.7, "highest_NQR_line_MHz": 15.5}, "S2": {"Vzz_1e21_V_per_m2": 18.0, "asymmetry": 0.17, "isotope": "33S", "quadrupole_coupling_size_MHz": 30.2, "highest_NQR_line_MHz": 15.2}, "S3": {"Vzz_1e21_V_per_m2": 18.2, "asymmetry": 0.23, "isotope": "33S", "quadrupole_coupling_size_MHz": 30.6, "highest_NQR_line_MHz": 15.4}}}, "structure": {"cell": {"a": 6.327, "b": 10.947, "c": 13.342, "beta": 98.81}, "sites": [["Ag", "8f", 0.0412, 0.0821, 0.3651], ["Mg", "4e", 0, 0.4176, 0.25], ["P", "8f", 0.0302, 0.2507, 0.835], ["S", "8f", 0.0648, 0.4168, 0.6198], ["S", "8f", 0.1483, 0.1125, 0.618], ["S", "8f", 0.1508, 0.2768, 0.1226]], "relaxed_in": "r²SCAN+rVV10", "starting_structure": "a calculated one from the Alexandria database"}, "ground_state": {"method": "r²SCAN+rVV10", "program": "dft", "energy_above_hull_meV_per_atom": 0, "magnetic_order": "none"}, "notes_on_the_results": {"notes": ["Where the asymmetry is near 1, Vzz's sign and axis say little."]}, "run_times": {"this_property": ["r²SCAN+rVV10 single point with electric field gradients (22 atoms, 108 k-points): 21 s on 16 vCPUs (AMD EPYC)."]}}